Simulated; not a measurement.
{"formula": "TlBiTe2", "space_group": "R-3m", "property": "the gap's shift by zero-point motion and by warming, and its slope", "method": {"name": "the gap with temperature, starting from the crystal as relaxed in r²SCAN+rVV10", "program": "VASP 6.6.1; our DFT code; the learned potential PET-OMAD; the learned potential PET-MAD", "settings": {"functional": "r2SCAN"}, "run_in": "r²SCAN", "in_general": "Second-order perturbation theory (Allen, Heine and Cardona, non-adiabatic) shifts the ground state's band edges by PBEsol's or r²SCAN's harmonic phonons, corrected for long polar waves. Thermal expansion comes from a learned potential, which relaxes the crystal itself, and its effect from the ground state's method. Anharmonicity, spin–orbit coupling and excitons are omitted. PBE's zero-point shifts mostly lie within 25% of measured ones (Miglio and others, 2020), and slopes are usually too gentle. A run that names no functional takes r²SCAN where the tool allows that for the crystal, and otherwise PBEsol. In our tests on 15 crystals, r²SCAN's zero-point shifts were 40% over measured ones at the median. PBEsol's shifts are ABINIT's or Quantum ESPRESSO 7.5's, with our own pseudopotentials. r²SCAN's are VASP's, from displaced supercells. Our scripts join the sums and work out α, the expansion, supercells' force constants and, outside ABINIT, the longest waves."}, "caution": "Some of these results are doubtful; see the notes after them.", "values": {"zero-point_shift_of_the_gap_with_r²SCAN's_phonons_in_meV": null, "shift_of_the_gap_at_300_K_from_the_static_crystal's_with_r²SCAN's_phonons_in_meV": null, "change_of_the_gap_with_temperature_near_300_K_with_r²SCAN's_phonons_in_meV/K": null, "change_of_the_gap_with_temperature_near_300_K_at_a_fixed_lattice_with_r²SCAN's_phonons_in_meV/K": null, "zero-point_shift_of_the_gap_at_a_fixed_lattice_with_r²SCAN's_phonons_in_meV": null, "shift_of_the_gap_at_300_K_at_a_fixed_lattice_with_r²SCAN's_phonons_in_meV": null, "band_gap_at_300_K_with_r²SCAN's_phonons_in_eV": null, "Fröhlich_coupling_α_of_the_more_strongly_coupled_carrier_with_r²SCAN's_phonons": null}, "structure": {"cell": {"a": 4.522, "c": 23.504}, "sites": [["Tl", "3a", 0, 0, 0], ["Bi", "3b", 0, 0, 0.5], ["Te", "6c", 0, 0, 0.242]], "relaxed_in": "r²SCAN+rVV10", "starting_structure": "a calculated one from the Materials Project"}, "notes_on_the_results": {"notes": ["The gap with temperature, by the non-adiabatic theory of Allen, Heine and Cardona in VASP, with r²SCAN's electrons and harmonic phonons in the ground state's own cell: not settled. In r²SCAN a phonon branch is imaginary or nearly so between the wave vectors that were calculated. Either the crystal is close to a distortion or the interpolation fails, and harmonic averages can't be trusted. What was calculated follows, but may be far off, and counts as no value. Between the ground state's band edges this calculation has a gap of 0.57 eV.", "At a fixed lattice, zero-point motion moves the valence edge (at Γ) by +5 meV and the conduction edge (at Γ) by −11, and so the gap by −16. At 300 K these are −9, −55 and −46 meV.", "For comparison, the long-range field of polar phonons alone would bind a hole by 5 meV (α = 0.36, with ⟨√m⟩² = 0.13 electron masses), and an electron by 5 meV (α = 0.36, with ⟨√m⟩² = 0.13 electron masses). That is Fröhlich's αħω, with ε∞ = 23.3, ε₀ = 92.2 and a mean polar phonon of 14 meV. The Born charges and ε∞ are by perturbation theory in our DFT code, with r²SCAN.", "The phonons' mean energy is 9 meV. The atoms' root mean square displacements along one axis at 0 and 300 K are, in pm: Te 4.3 and 13.3; Tl 4.7 and 17.6; Bi 4.0 and 14.6.", "The thermal expansion is by the quasi-harmonic approximation to first order, in the learned potential PET-OMAD, on a structure that the potential relaxed and DFT didn't. Put on the ground state's own cell, it changes the volume by +0.38% at 0 K and +2.27% at 300 K, by which temperature it has changed a by −0.29% and c by +2.86%. In r²SCAN+rVV10 that moves the gap by +19 and +145 meV, with a slope of +0.488 meV/K near 300 K. A second learned potential, PET-MAD, gives its own expansion, likewise of a structure that it relaxed, by which the gap in r²SCAN+rVV10 moves by +11 and +93 meV, with a slope of +0.295 meV/K. The two potentials differ too much for either to be trusted.", "At a fixed lattice, the gap changes by −0.119 meV/K near 300 K. With the expansion's +19 and +145 meV, its shifts at 0 and 300 K would be +3 and +99 meV, with a slope of +0.370 meV/K, but those totals count as no value. None of these shifts is settled.", "The phonons were calculated in one supercell, of 108 atoms and with one wave vector for its electrons, and interpolated to a mesh of 26×26×26, with a correction for longer polar waves. Halving that mesh moves the shifts at 0 and 300 K by 6 and 5 meV, and the slope by 0.04 meV/K. Another valley lies close to the valence edge, and may shift differently. Some phonons come out imaginary or next to zero from the interpolation, and the imaginary ones are left out. Spin–orbit coupling is left out, which with Te, Tl and Bi can change an edge and its shift.", "A second run, in a wider supercell, could outlast the 20 hours that a run is given here."]}, "run_times": {"this_calculation": ["Our DFT code, r²SCAN single point (4 atoms, 256 k-points): 10 s on 4 vCPUs (AMD EPYC).", "Our DFT code, r²SCAN DFPT permittivity and Born charges with their ground state (4 atoms, 256 k-points, 256-point k-mesh for the density and further k-points of its own for the field's response): 40 s on 16 vCPUs (Intel Xeon).", "The learned potential PET-OMAD, relaxation, and quasi-harmonic phonons in supercells (4-atom unit cell): 42 s on 4 vCPUs (Intel Xeon).", "Our DFT code, r²SCAN+rVV10 single point, 7 runs (4 atoms, 256 k-points): 9 to 10 s each on 4 vCPUs (AMD EPYC), summing to 69 s.", "Our DFT code, r²SCAN+rVV10 single point with band energies, 8 runs (4 atoms, 196 k-points): from 5 s (bands at 11 k-points) to 11 s (bands at 39 k-points) on 4 vCPUs (AMD EPYC), summing to 78 s.", "The learned potential PET-MAD, relaxation, and quasi-harmonic phonons in supercells (4-atom unit cell): 48 s on 4 vCPUs (Intel Xeon)."]}}